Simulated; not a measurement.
{"formula": "C2H7CoO8P", "space_group": "P2_1/c", "property": "Bader charges", "method": {"name": "r²SCAN+U+rVV10 (U = 2.3 eV on Co), with Bader's analysis of the density", "program": "our DFT code", "known_error": "In our tests on over 100 crystals, our DFT code's and VASP's mean charges of an element differed by 0.01 e in the median, and by about 0.3 e at most, in perchlorates, where our DFT code's match a calculation with all the electrons."}, "notes": ["Sites are numbered by element in the order of the structure's list, and are given only where an element's atoms differ by 0.05 e or more.", "A Bader charge is not an oxidation state: in a salt it's usually smaller, and in an alloy it also counts how the atoms share the space.", "Our own script averages the atoms' charges, and gives any maximum of the density on a bond between two like atoms of a non-metal or metalloid to those atoms.", "The remaining notes are on the crystal's structure and ground state.", "In our tests on oxides, the gap in r²SCAN with a U missed measured ones by 0.5 eV on average, and was about as often too wide as too narrow.", "r²SCAN+U+rVV10 can choose the wrong magnetic order, or give one to a crystal that really has none."], "caution": "The crystal's structure or ground state is in some doubt; see the notes after the results.", "values": {"mean_charges_e": {"Co": 1.49, "H": 0.57, "C": 0.82, "P": 3.64, "O": -1.35}, "charges_of_unlike_sites_e": {"H1": 0.66, "H2": 0.64, "H3": 0.64, "H4": 0.11, "H5": 0.67, "H6": 0.63, "H7": 0.65, "C1": 1.74, "C2": -0.1, "O1": -1.27, "O2": -1.2, "O3": -1.26, "O4": -1.27, "O5": -1.47, "O6": -1.52, "O7": -1.26, "O8": -1.53}, "mean_basin_volumes_Å3": {"Co": 9.3, "H": 2.1, "C": 6.2, "P": 3.5, "O": 14.7}}, "structure": {"cell": {"a": 5.627, "b": 15.273, "c": 7.739, "beta": 108.85}, "sites": [["Co", "4e", 0.2275, 0.1341, 0.4779], ["H", "4e", 0.0083, 0.7237, 0.7522], ["H", "4e", 0.0384, 0.5696, 0.8269], ["H", "4e", 0.2193, 0.6306, 0.9758], ["H", "4e", 0.2167, 0.699, 0.4945], ["H", "4e", 0.2696, 0.0704, 0.9973], ["H", "4e", 0.4577, 0.5195, 0.1435], ["H", "4e", 0.4545, 0.5574, 0.7179], ["C", "4e", 0.1395, 0.5751, 0.3589], ["C", "4e", 0.2094, 0.671, 0.3627], ["P", "4e", 0.4787, 0.1824, 0.166], ["O", "4e", 0.024, 0.0453, 0.2823], ["O", "4e", 0.0335, 0.7162, 0.2141], ["O", "4e", 0.0489, 0.6274, 0.8861], ["O", "4e", 0.2593, 0.5304, 0.4946], ["O", "4e", 0.2774, 0.1371, 0.0018], ["O", "4e", 0.4227, 0.2219, 0.6662], ["O", "4e", 0.4488, 0.044, 0.6552], ["O", "4e", 0.5028, 0.1356, 0.3458]], "relaxed_in": "r²SCAN+U+rVV10 (U = 2.3 eV on Co)", "starting_structure": "a measured one from the Crystallography Open Database"}, "ground_state": {"method": "r²SCAN+U+rVV10", "program": "our DFT code", "energy_above_hull_meV_per_atom": 90, "magnetic_order": "antiferromagnetic", "kind_of_order_is_decided_in_this_method": false}, "notes_on_the_results": {"notes": ["The remaining notes are on the crystal's structure and ground state.", "The magnetic order is undecided, since the lowest states are too close to rank with confidence.", "The gap depends on the order: in r²SCAN+U+rVV10 and on the same k-points, another state, with a net moment of 1.5 μB per formula unit, has a gap that is 0.08 eV narrower."]}, "run_times": {"this_property": ["Our DFT code, r²SCAN+U+rVV10 single point with Bader charges (76 atoms, 72 k-points, spin-polarised): 6.4 min on 16 vCPUs (Intel Xeon)."]}}